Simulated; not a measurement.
{"formula": "TlCrF4", "space_group": "C2/c", "property": "refractive index and optical absorption", "method": {"name": "r²SCAN+U by independent particles, moved to HSE06's gap, without excitons, local fields, phonons or spin–orbit coupling", "program": "dft", "known_error": "We have no test on magnets, and in our tests on 54 other crystals with direct gaps over 1.2 eV, it missed the refractive index measured below the gap by 3% on average."}, "notes": ["In a magnet one shift for all transitions is crude, and those within an ion's own shell, which colour many such crystals, are missing. If p, d or f levels of Tl form a band edge, spin–orbit coupling mixes them, which can brighten a weak or forbidden transition, though not one that parity forbids, and can shrink the spread between polarisations.", "The onsets share the error of HSE06's gap. In our tests on 44 magnetic insulators of 3d metals, HSE06 missed the measured gap, mostly an edge of absorption, by 0.7 eV on average, and was usually too wide.", "Coordinates of k are in the reciprocal axes of the conventional cell.", "The remaining notes are on the crystal's structure and ground state.", "In our tests on five chlorides and bromides, the gap in r²SCAN with a U was up to 1.5 eV too narrow. We have tested no fluoride, whose gap may be several eV too narrow.", "r²SCAN+U can choose the wrong magnetic order, or give one to a crystal that really has none."], "caution": "The crystal's structure or ground state is in some doubt; see the notes after the results.", "values": {"refractive_index_at_long_wavelengths": 1.75, "electronic_permittivity": 3.07, "refractive_index_at_589_nm": 1.78, "refractive_index_at_589_nm_by_polarisation": {"at 3° from a": 1.77, "nearly perpendicular to the ab plane": 1.78, "along b": 1.79}, "birefringence_at_long_wavelengths": 0.014, "birefringence_at_589_nm": 0.018, "abbe_number": 38, "onset_of_direct_absorption_at_1_per_μm_eV": 5.24, "onset_above_band_gap_eV": 0.73, "onset_of_direct_absorption_at_10_per_μm_eV": 5.89, "direct_absorption_at_589_nm_per_μm": 0, "efficiency_of_an_ideal_solar_cell_0.5_μm_thick_by_direct_absorption_percent": 0.0}, "structure": {"cell": {"a": 13.883, "b": 5.204, "c": 5.223, "beta": 111.88}, "sites": [["Tl", "4e", 0, 0.2373, 0.25], ["Cr", "4c", 0.25, 0.25, 0], ["F", "8f", 0.1082, 0.3349, 0.8392], ["F", "8f", 0.2199, 0.0582, 0.2773]], "relaxed_in": "r²SCAN+U (U = 1 eV on Cr)", "starting_structure": "a calculated one, made by putting other elements into a structure from the Materials Project or the Crystallography Open Database and relaxing it with the learned potential PET-OMat"}, "ground_state": {"method": "r²SCAN+U", "program": "dft", "energy_above_hull_meV_per_atom": 0, "magnetic_order": "antiferromagnetic"}, "notes_on_the_results": {"notes": ["Every transition is moved up by 1.33 eV, which makes the least direct gap 4.55 eV, as in HSE06. The band gap in HSE06 is 4.51 eV, and without phonons nothing is absorbed between the two.", "The transition across r²SCAN+U's least direct gap, at the zone-boundary point k = (1, 0, 0), is forbidden or nearly so: its Kane energy 2|p|²/m is under 0.01 eV. The first transition at that point whose mean Kane energy is 1 eV or more lies 2.21 eV higher.", "Direct absorption that is under 1 per μm, but can still matter in a thick piece, begins at the least direct gap of 4.55 eV.", "Some polarisation reaches 1 per μm at 5.17 eV, and at 5.50 eV all of them do, a spread of 0.33 eV. The first polarisation lies at 11° from c and the last nearly perpendicular to the bc plane, 88° apart.", "Up to 12 eV, the mean ε₂, smoothed by 0.1 eV, has peaks of 5.6 at 9.1 eV and 3.7 at 9.8 eV.", "The remaining notes are on the crystal's structure and ground state.", "In rougher runs, whose k-points may differ, another magnetic order lies only 2.5 meV per Cr above the one that is given, and has a gap in r²SCAN+U that is about 0.3 eV narrower."]}, "run_times": {"this_property": ["HSE06 single point with band energies (12 atoms, 32 k-points, bands at 3 k-points, spin-polarised): 20 s on 16 vCPUs (Intel Xeon Platinum 8488C).", "r²SCAN+U single point with independent-particle optics (12 atoms, 200 k-points, 100-point k-mesh for the optics, 103 bands, k·p interpolation between the k-points, spin-polarised): 37 s on 16 vCPUs (AMD EPYC).", "r²SCAN+U single point with independent-particle optics (12 atoms, 200 k-points, 1 k-point for the optics, 30 empty bands, spin-polarised): 45 s on 16 vCPUs (Intel Xeon).", "Together these used 27 vCPU-minutes."]}}